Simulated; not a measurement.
{"formula": "C14H13N3O3S", "space_group": "P2_1", "property": "spin–orbit splittings at the band edges", "method": {"name": "r²SCAN with spin–orbit coupling", "program": "dft", "known_error": "In our tests on 11 semiconductors with no atom heavier than tellurium, r²SCAN's split-off energies were typically 5% under the measured ones (in Carrier and Wei, arXiv:cond-mat/0403409), while its gaps are usually too narrow, and its spin splittings have had only one test against measurement (Sakano et al., arXiv:1205.3005)."}, "notes": ["The bands, and so the gap, were made self-consistent with spin–orbit coupling, with no atom moved.", "Coordinates of k are in the reciprocal axes of the conventional cell.", "The remaining notes are on the crystal's structure and ground state.", "In a crystal of molecules, the gap in r²SCAN+rVV10 was typically 35 to 45% narrower than by G₀W₀ in our tests."], "structure": {"cell": {"a": 10.815, "b": 5.665, "c": 11.898, "beta": 116.91}, "sites": [["C", "2a", 0.064, -0.0335, 0.1266], ["C", "2a", 0.0645, 0.1435, 0.2079], ["C", "2a", 0.1119, 0.1651, 0.6431], ["C", "2a", 0.1282, 0.1222, 0.5353], ["C", "2a", 0.1676, 0.3146, 0.2505], ["C", "2a", 0.1676, 0.9605, 0.0879], ["C", "2a", 0.1742, 0.0201, 0.7488], ["C", "2a", 0.207, 0.9317, 0.5294], ["C", "2a", 0.2501, 0.8317, 0.7402], ["C", "2a", 0.2701, 0.1328, 0.1285], ["C", "2a", 0.2705, 0.3112, 0.2102], ["C", "2a", 0.2667, 0.7843, 0.6333], ["C", "2a", 0.3538, 0.5686, 0.6523], ["C", "2a", 0.3759, 0.5, 0.2488], ["H", "2a", 0.0182, 0.3358, 0.9075], ["H", "2a", 0.0181, 0.6494, 0.7645], ["H", "2a", 0.0528, 0.3168, 0.6462], ["H", "2a", 0.0802, 0.2416, 0.4559], ["H", "2a", 0.1688, 0.821, 0.0259], ["H", "2a", 0.1662, 0.454, 0.3125], ["H", "2a", 0.1661, 0.0589, 0.8343], ["H", "2a", 0.2215, 0.9001, 0.4462], ["H", "2a", 0.3504, 0.1259, 0.098], ["H", "2a", 0.3911, 0.4822, 0.0858], ["H", "2a", 0.3856, 0.5605, 0.4229], ["H", "2a", 0.4867, 0.7467, 0.3803], ["H", "2a", 0.4978, 0.6937, 0.1918], ["O", "2a", 0.256, 0.4841, 0.8907], ["O", "2a", 0.3832, 0.4886, 0.5697], ["O", "2a", 0.4634, 0.7273, 0.9587], ["N", "2a", 0.396, 0.4689, 0.7662], ["N", "2a", 0.4146, 0.6137, 0.3563], ["N", "2a", 0.4291, 0.5554, 0.1726], ["S", "2a", 0.3468, 0.6187, 0.8548]], "relaxed_in": "r²SCAN+rVV10", "starting_structure": "a measured one from the Crystallography Open Database"}, "values": {"r²SCAN_gap_without_the_coupling_eV": 3.55, "r²SCAN_gap_with_the_coupling_eV": 3.55, "valence_top_at": "near k = (0.5, 0, −0.33)", "conduction_bottom_at": "zone-boundary point k = (0, 0.5, 0)", "valence_spin_splitting_meV": 1, "valence_spin_splitting_coefficient_α_eV_Å": "under 0.05", "conduction_spin_splitting_meV": 0}, "ground_state": {"method": "r²SCAN+rVV10", "program": "dft", "energy_above_hull_meV_per_atom": 204, "magnetic_order": "none"}, "notes_on_the_results": {"notes": ["Without the coupling, neither edge is a threefold level that lies clear of the other bands, so no split-off energy is given.", "Spins at the valence edge: the band's two branches lie within 1 meV of each other. Near the zone-boundary point k = (0.5, 0, −0.5) they have no splitting that is linear in k, or one with a coefficient under 0.05 eV Å.", "Spins at the conduction edge: the band's two branches lie within 1 meV of each other. At the zone-boundary point k = (0, 0.5, 0) the level is fourfold, or nearly, so no one linear coefficient describes it.", "The remaining notes are on the crystal's structure and ground state.", "Its volume ends 6% smaller than in the measured structure from which it began. The calculation leaves out thermal and zero-point expansion."]}, "run_times": {"this_property": ["r²SCAN single point, 2 runs (68 atoms): 11 s (16 k-points) and 21 s (64 k-points) on 16 vCPUs (AMD EPYC).", "r²SCAN single point with band energies, 2 runs (68 atoms, 16 k-points): 24 s (bands at 36 k-points) and 42 s (bands at 55 k-points) on 16 vCPUs (AMD EPYC).", "r²SCAN+SOC single point with band energies (68 atoms, 16 k-points, with a search for the band edges over many further k-points): 2.6 min on 16 vCPUs (AMD EPYC).", "Together these used 67 vCPU-minutes."]}}